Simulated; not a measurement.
{"formula": "Mn2Sb2O7", "space_group": "Fd-3m", "property": "electric field gradients and quadrupole couplings", "method": {"name": "r²SCAN+U (U = 1.7 eV on Mn)", "program": "dft", "known_error": "In our tests on 74 crystals, none a known magnet or with a U, 83 quadrupole couplings lay typically 10% from the measured ones, but small ones can be far off, and in four salts with nearly degenerate d orbitals Fe's Mössbauer splittings were mostly 1.6 to 3 times too large."}, "notes": ["The gradients are for atoms at rest. Vzz is the tensor's principal value of largest size. A coupling is the size of eQVzz/h, for the isotope's tabulated quadrupole moment Q (Stone, IAEA, INDC(NDS)-0833, 2021). A site's number counts its element's sites in the structure's order.", "Spin–orbit coupling is left out, which can move the gradients at and beside Sb. In our tests it moved some heavy elements' by next to nothing, and Bi's in Bi₂Se₃ by over half.", "The gradients are those of the magnetic state, whose order, uneven filling of the orbitals or slight distortion can give a site a gradient or an asymmetry that the structure's symmetry forbids. Where it makes a site's atoms differ, the largest is given. An NQR line leaves out the hyperfine field of that order, which would split it.", "The remaining notes are on the crystal's structure and ground state.", "A real form can lie above another if it is made at high pressure or temperature. DFT can also misrank two forms, as r²SCAN puts rutile above anatase, and hcp Co above bcc.", "In our tests on oxides of divalent Mn or Ni, the gap in r²SCAN with a U was mostly too narrow, by up to 1.8 eV.", "r²SCAN+U can choose the wrong magnetic order, or give one to a crystal that really has none."], "caution": "The crystal's structure or ground state is in some doubt; see the notes after the results.", "structure": {"origin_choice": 2, "cell": {"a": 10.164}, "sites": [["Mn", "16c", 0, 0, 0], ["Sb", "16d", 0.5, 0.5, 0.5], ["O", "8a", 0.125, 0.125, 0.125], ["O", "48f", 0.4235, 0.125, 0.125]], "relaxed_in": "r²SCAN+U (U = 1.7 eV on Mn)", "starting_structure": "a calculated one from the Materials Project"}, "values": {"sites": {"Mn": {"Vzz_1e21_V_per_m2": -8.71, "asymmetry": 0.0, "isotope": "55Mn", "quadrupole_coupling_size_MHz": 69.5, "highest_NQR_line_MHz": 20.8}, "Sb": {"Vzz_1e21_V_per_m2": 0.5, "asymmetry": 0.01, "Vzz_axis": "along ⟨111⟩", "isotope": "121Sb", "quadrupole_coupling_size_MHz": 6.51, "highest_NQR_line_MHz": 1.95}, "O1": {"Vzz_1e21_V_per_m2": 0.061, "asymmetry": 0.14, "isotope": "17O", "quadrupole_coupling_size_MHz": 0.038, "highest_NQR_line_MHz": 0.011}, "O2": {"Vzz_1e21_V_per_m2": 9.28, "asymmetry": 0.77, "isotope": "17O", "quadrupole_coupling_size_MHz": 5.74, "highest_NQR_line_MHz": 1.58}}}, "ground_state": {"method": "r²SCAN+U", "program": "dft", "energy_above_hull_meV_per_atom": 33, "magnetic_order": "antiferromagnetic"}, "notes_on_the_results": {"notes": ["Among the atoms of Sb, Vzz lies along 4 different directions.", "By Löwdin's projections, Sb's p orbital along the axis of Vzz holds 0.60 electrons, and the two across it 0.59 each on average. These counts move charge from anions to cations, so they compare only between sites with like neighbours, and to about 0.03 electron. In our tests an imbalance of under 0.2 electron followed the gradient poorly.", "The remaining notes are on the crystal's structure and ground state.", "Another structure of this formula, a measured one (COD 8104321) in space group P3_121, lies 12 meV per atom below the crystal."]}, "run_times": {"this_property": ["r²SCAN+U single point with electric field gradients (44 atoms, 108 k-points, spin-polarised): 2.0 min on 16 vCPUs (AMD EPYC).", "r²SCAN+U single point (44 atoms, 108 k-points, spin-polarised): 2.1 min on 16 vCPUs (AMD EPYC).", "Together these used 65 vCPU-minutes."]}}